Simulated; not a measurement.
{"formula": "AlAs", "space_group": "F-43m", "property": "the elastic constants, and the bulk, shear and Young's moduli", "method": {"name": "small strains, starting from the crystal as relaxed in vdW-DF3-opt2", "program": "VASP 6.6.1", "run_in": "vdW-DF3-opt2", "as_run": ["VASP strained the relaxed crystal, in vdW-DF3-opt2."], "in_general": "The cell is strained slightly along each independent direction, its atoms are relaxed, and the elastic constants are read from the stresses, in the ground state's own method and magnetic order. The moduli are Hill's means for a dense polycrystal at 0 K. They say how a perfect crystal gives at first, and nothing of when it yields or breaks. Our DFT code, VASP or ABINIT gives the forces and stresses, and our own scripts fit the constants to them. Outside our DFT code they also relax the atoms, and they correct VASP's stress for its cutoff."}, "notes": ["VASP strained the relaxed crystal, in vdW-DF3-opt2."], "structure": {"cell": {"a": 5.696}, "sites": [["Al", "4a", 0, 0, 0], ["As", "4c", 0.25, 0.25, 0.25]], "relaxed_in": "vdW-DF3-opt2", "starting_structure": "a measured one from the Crystallography Open Database"}, "values": {"bulk_modulus_in_GPa": 69, "shear_modulus_in_GPa": 41, "Young's_modulus_in_GPa": 102}, "notes_on_the_results": {"notes": ["Elastic constants in GPa (atoms relaxed under strains of about 1%): C₁₁ = 106, C₁₂ = 51.0, C₄₄ = 53.1.", "A polycrystal, by Hill's mean: bulk modulus 69.2 GPa, shear modulus 40.7 GPa, Young's modulus 102 GPa, Poisson's ratio 0.25."]}, "run_times": {"this_calculation": ["The learned potential PET-OMat, finite-difference Hessian to precondition DFT's relaxation, 2 runs (2 atoms): 8 to 9 s each on 4 vCPUs (AMD EPYC).", "VASP, vdW-DF3-opt2 relaxation in a fixed cell for the elastic constants, 2 runs (2 atoms, 7×7×7 k-mesh): 29 s (2 steps) and 82 s (3 steps) on 16 vCPUs (AMD EPYC).", "Together these used 31 vCPU-minutes."]}}